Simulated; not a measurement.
{"formula": "CsOs(PO4)2", "space_group": "P-3", "property": "altermagnetism and spin splitting", "method": {"name": "r²SCAN", "program": "dft", "known_error": "Its classing of a given order agreed with a second analysis for all 137 antiferromagnets in our tests, so it is as sure as the calculated order and structure."}, "notes": ["These values belong to the calculated collinear order, which may well not be the real one, and another order would have others.", "The values leave out spin–orbit coupling.", "The remaining notes are on the crystal's structure and ground state.", "With spin–orbit coupling a gap in r²SCAN is usually too narrow, so it needn't be nearer the real one than the gap without.", "The magnetic orders were compared without spin–orbit coupling, which is strong on Os, and can change which is lowest.", "r²SCAN can choose the wrong magnetic order, or give one to a crystal that really has none."], "caution": "The crystal's structure or ground state is in some doubt; see the notes after the results.", "values": {"is_altermagnet": false, "largest_spin_moment_within_a_sphere_μB": 1.33}, "structure": {"cell": {"a": 4.87, "c": 9.174}, "sites": [["Cs", "1a", 0, 0, 0], ["Os", "1b", 0, 0, 0.5], ["P", "2d", "1/3", "2/3", 0.3138], ["O", "2d", "1/3", "2/3", 0.1524], ["O", "6g", 0.0598, 0.3491, 0.3763]], "relaxed_in": "r²SCAN", "starting_structure": "a calculated one, made by putting other elements into a structure from the Materials Project or the Crystallography Open Database and relaxing it with the learned potential PET-OMat"}, "ground_state": {"method": "r²SCAN", "program": "dft", "energy_above_hull_meV_per_atom": 0, "magnetic_order": "antiferromagnetic"}, "notes_on_the_results": {"notes": ["In the calculated order, spins are opposed in 2/3 of the Os–Os pairs at 4.87 Å. The real crystal's pattern can be another.", "It isn't an altermagnet, since a translation takes one spin's atoms to the other's, which makes the two spins' bands the same at every k-point. None of the orders that were searched is one.", "The remaining notes are on the crystal's structure and ground state.", "A non-collinear magnetic order, of which none was calculated, is likely to be lower.", "In its magnetic order, a distortion shifts atoms by up to 0.01 Å, which is averaged out in the structure that is given.", "Without a U, the gap in r²SCAN of a compound with moments on an open d shell can be several times too narrow."]}}